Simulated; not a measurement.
{"formula": "Li2Mn(AsO4)(CO3)", "space_group": "P2_1/m", "property": "electric field gradients and quadrupole couplings", "method": {"name": "r²SCAN+U (U = 1.7 eV on Mn)", "program": "dft", "known_error": "In our tests on 74 crystals, none a known magnet or with a U, 83 quadrupole couplings lay typically 10% from the measured ones, but small ones can be far off, and in four salts with nearly degenerate d orbitals Fe's Mössbauer splittings were mostly 1.6 to 3 times too large."}, "notes": ["The gradients are for atoms at rest. Vzz is the tensor's principal value of largest size. A coupling is the size of eQVzz/h, for the isotope's tabulated quadrupole moment Q (Stone, IAEA, INDC(NDS)-0833, 2021). A site's number counts its element's sites in the structure's order.", "The gradients are those of the magnetic state, whose order, uneven filling of the orbitals or slight distortion can give a site a gradient or an asymmetry that the structure's symmetry forbids. Where it makes a site's atoms differ, the largest is given. An NQR line leaves out the hyperfine field of that order, which would split it.", "The remaining notes are on the crystal's structure and ground state.", "In our tests on oxides, the gap in r²SCAN with a U missed measured ones by 0.5 eV on average, and was about as often too wide as too narrow.", "r²SCAN+U can choose the wrong magnetic order, or give one to a crystal that really has none."], "caution": "Some of these results are doubtful; see the notes after them.", "values": {"sites": {"Li": {"Vzz_1e21_V_per_m2": -0.134, "asymmetry": 0.81, "isotope": "7Li", "quadrupole_coupling_size_MHz": 0.13, "highest_NQR_line_MHz": 0.072}, "Mn": {"Vzz_1e21_V_per_m2": 2.46, "asymmetry": 0.17, "isotope": "55Mn", "quadrupole_coupling_size_MHz": 19.7, "highest_NQR_line_MHz": 5.86}, "C": {"Vzz_1e21_V_per_m2": 3.12, "asymmetry": 0.43}, "As": {"Vzz_1e21_V_per_m2": 2.46, "asymmetry": 0.8, "Vzz_axis": "along a (towards a neighbouring O)", "isotope": "75As", "quadrupole_coupling_size_MHz": 18.5, "highest_NQR_line_MHz": 10.2}, "O1": {"Vzz_1e21_V_per_m2": 12.7, "asymmetry": 0.15, "isotope": "17O", "quadrupole_coupling_size_MHz": 7.88, "highest_NQR_line_MHz": 2.35}, "O2": {"Vzz_1e21_V_per_m2": 11.4, "asymmetry": 0.87, "isotope": "17O", "quadrupole_coupling_size_MHz": 7.08, "highest_NQR_line_MHz": 1.91}, "O3": {"Vzz_1e21_V_per_m2": 11.6, "asymmetry": 0.51, "isotope": "17O", "quadrupole_coupling_size_MHz": 7.21, "highest_NQR_line_MHz": 2.07}, "O4": {"Vzz_1e21_V_per_m2": -13.3, "asymmetry": 0.76, "isotope": "17O", "quadrupole_coupling_size_MHz": 8.23, "highest_NQR_line_MHz": 2.26}, "O5": {"Vzz_1e21_V_per_m2": 11.2, "asymmetry": 0.08, "isotope": "17O", "quadrupole_coupling_size_MHz": 6.93, "highest_NQR_line_MHz": 2.08}, "O6": {"Vzz_1e21_V_per_m2": 12.9, "asymmetry": 0.34, "isotope": "17O", "quadrupole_coupling_size_MHz": 7.97, "highest_NQR_line_MHz": 2.34}}}, "structure": {"cell": {"a": 5.138, "b": 6.374, "c": 8.578, "beta": 91.87}, "sites": [["Li", "4f", 0.2078, 0.0222, 0.2951], ["Mn", "2e", 0.7739, 0.25, 0.1595], ["C", "2e", 0.7096, 0.25, 0.4529], ["As", "2e", 0.2982, 0.25, 0.9296], ["O", "2e", 0.185, 0.25, 0.1108], ["O", "2e", 0.4993, 0.25, 0.369], ["O", "2e", 0.6295, 0.25, 0.9507], ["O", "2e", 0.7231, 0.25, 0.5996], ["O", "2e", 0.9269, 0.25, 0.3734], ["O", "4f", 0.1965, 0.0461, 0.8199]], "relaxed_in": "r²SCAN+U (U = 1.7 eV on Mn)", "starting_structure": "a calculated one from the Materials Project"}, "ground_state": {"method": "r²SCAN+U", "program": "dft", "energy_above_hull_meV_per_atom": 39, "magnetic_order": "antiferromagnetic"}, "notes_on_the_results": {"notes": ["By Löwdin's projections, As's p orbital along the axis of Vzz holds 0.67 electrons, and the two across it 0.66 each on average. These counts move charge from anions to cations, so they compare only between sites with like neighbours, and to about 0.03 electron. In our tests an imbalance of under 0.2 electron followed the gradient poorly.", "Where the asymmetry is near 1, Vzz's sign and axis say little.", "The remaining notes are on the crystal's structure and ground state.", "The electrons with a U may settle in several states, and this is the lowest that a search found in this cell."]}, "run_times": {"this_property": ["r²SCAN+U single point with electric field gradients (48 atoms, 72 k-points, spin-polarised): 45 s on 16 vCPUs (AMD EPYC).", "r²SCAN+U single point (48 atoms, 72 k-points, spin-polarised): 2.6 min on 16 vCPUs (Intel Xeon).", "Together these used 53 vCPU-minutes."]}}